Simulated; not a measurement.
{"reaction": "Rh(allyl)(CO)2 + NH3 → Rh(NH2)(CO)2 + propene", "what": "Exchange of allyl in (allyl)dicarbonylrhodium with NH3, in the gas", "ligands": {"allyl": "allyl", "CO": "carbonyl", "NH2": "amido"}, "about": "Each species is calculated as one uncharged molecule in vacuum, in its lowest form found, whatever its form in a real solid, liquid or vapour. Molecules are chosen to fill series, and some have never been made.", "series": ["Exchange of X in Rh(CO)2X with NH3, in the gas"], "method": {"program": "The DFT code, in Gaussian basis sets, with all electrons and scalar relativity (X2C).", "structures": "Shapes, conformers and spins were searched with the learned potential OrbMol-v2. The lowest few of each spin were then relaxed in PBE0-D3(BJ), which also gave the harmonic vibrations. That used x2c-TZVPPall on C and H, and the energies' basis on other atoms.", "energies": "Single points on those structures, each with a search for lower electronic states, in x2c-TZVPPall (quadruple zeta from K on) with added diffuse functions, and with no counterpoise correction. Open shells are unrestricted, and so is a singlet where that lowers it. Each species has the spin that is lowest in ωB97M-V, which is the main method. ωB97M(2) is a double hybrid. Its second-order term can fail badly for a partly filled d shell, above all in the first row.", "CCSD(T)": "On restricted Hartree–Fock orbitals, in x2c-TZVPPall, plus MP2's change on going to x2c-QZVPPall with added diffuse functions. Hf to Hg instead have cc-pwCVTZ-PP and cc-pwCVQZ-PP, with core potentials. The valence is correlated, with any shells just under it, and the rest is frozen. It isn't extrapolated to a complete basis.", "thermal_terms": "An ideal gas at 1 bar, of rigid rotors with PBE0-D3(BJ)'s unscaled harmonic vibrations. The entropy of modes under about 100 cm⁻¹ is damped by Grimme's formula. Only one conformer counts, so entropies and free energies of floppy molecules are rough. All the methods share these terms, and the spin–orbit shift.", "charges_and_bond_orders": "Intrinsic charges and spin populations come from the DFT code's own form of intrinsic atomic orbitals, and bond orders are Wiberg–Mayer indices in similar orbitals.", "spin_orbit_coupling": "Its shift is that of self-consistent two-component PBE0, in a triple-zeta basis with spin–orbit core potentials on heavy atoms. A light degenerate radical has its first-order lowering instead, and a free F, Cl or Br atom has its hydride's shift plus that lowering (an atom's from the DFT code's built-in PBE atom)."}, "check_against_measurements": "This reaction counts as unchecked, as the check had too few cases like it. On 30 measured exchange enthalpies (nearly all the mean, per ligand, of replacing all of a centre's halides, methyls or hydrides with HF or water), ωB97M-V is off by a mean of 5 kJ/mol (11%), and passes the marks that were set beforehand.", "check_of_the_search": "Of 139 random reactions that were searched again, with 2.5 times the effort and other random starts, 0 of 263 species and 2 of 32 saddles came out over 4 kJ/mol lower. The largest fall in a barrier was 41 kJ/mol (13%). The reaction enthalpies moved by a mean of 0.1 kJ/mol (0.04%). That leaves out 1 whose repeat hadn't ended.", "products_less_reactants": {"enthalpy_at_298_K_kJ_per_mol": {"ωB97M-V": 117.5, "PBE0-D3(BJ)": 111.0, "r²SCAN-D4": 104.1, "ωB97M(2)": 123.3, "CCSD(T)": 113.1}, "agreement": "The 5 values agree on its sign. They span 19 kJ/mol, or 16% of ωB97M-V's.", "its_parts_kJ_per_mol": {"ωB97M-V electronic energy": 118.4, "spin–orbit shift": -0.1, "PBE0-D3(BJ) zero-point energy": 0.8, "heating to 298 K": -1.6}, "PBE0-D3(BJ)_entropy_at_298_K_J_per_mol_K": 38, "ωB97M-V_Gibbs_energy_at_1_bar_kJ_per_mol": {"298 K": 106, "500 K": 98, "700 K": 89}, "D3(BJ)_dispersion's_part_of_PBE0's_value_kJ_per_mol": 6.4}, "barrier": {"path": "One step, in the reactant's spin, in which one molecule of the co-reactant binds to the centre, and passes a hydrogen to the leaving ligand's donor atom. No other mechanism was searched, and one may be faster. Any complex of the two reactants isn't calculated here. Where a Lewis acid meets a base such as NH3 or H2O, the barrier from their complex can be higher by 100 kJ/mol or more.", "search": "It's the lowest found in 16 tries with the learned potential OrbMol-v2, refined in PBE0-D3(BJ). It was followed downhill to both sides in PBE0-D3(BJ) too.", "check_against_measurements": "This kind of step is unchecked, as the check had no such case. A check on 9 measured activation energies (of β-hydride elimination from alkyls of B, Al and Ga, and of the decay of SiH4, Si2H6 and GeH4) missed its marks, as only 5 gave a saddle in PBE0. With ωB97M-V added for such saddles, 9 of the same cases give one, and ωB97M-V is off by a mean of 10 kJ/mol (6.3%), and most on Si2H6, whose saddle lies under its products. Its changes between like molecules are 83% off, and too few are clear for a verdict.", "notes": ["In enthalpy the saddle lies below the separate products, so parting those takes more than this barrier."], "from_the_separate_reactants_to_the_saddle_without_tunnelling": {"enthalpy_at_298_K_kJ_per_mol": {"ωB97M-V": 86.5, "PBE0-D3(BJ)": 64.9, "r²SCAN-D4": 53.3, "ωB97M(2)": 84.7, "CCSD(T)": 82.7}, "agreement": "The 5 values agree on its sign. They span 33 kJ/mol, or 38% of ωB97M-V's.", "its_parts_kJ_per_mol": {"ωB97M-V electronic energy": 93.8, "spin–orbit shift": -0.1, "PBE0-D3(BJ) zero-point energy": -2.6, "heating to 298 K": -4.6}, "PBE0-D3(BJ)_entropy_at_298_K_J_per_mol_K": -149, "ωB97M-V_Gibbs_energy_at_1_bar_kJ_per_mol": {"298 K": 131, "500 K": 162, "700 K": 192}, "D3(BJ)_dispersion's_part_of_PBE0's_value_kJ_per_mol": -10.3}, "saddle_in_PBE0-D3(BJ)": {"imaginary_wavenumber_cm⁻¹": 784, "breaking": [{"bond": "N–H", "length_Å": 1.477, "order": 0.32}, {"bond": "Rh–C", "length_Å": 3.474, "order": 0.04}], "forming": [{"bond": "C–H", "length_Å": 1.251, "order": 0.56}, {"bond": "Rh–N", "length_Å": 2.055, "order": 0.48}], "moving_hydrogen's_intrinsic_charge_e": 0.24, "centre's_intrinsic_charge_e": 0.41, "atoms_Å": "Rh 0.000 0.000 0.000; C 2.608 -1.489 1.746; C 2.371 -1.483 0.343; C 1.234 -1.945 -0.289; H 3.625 -1.265 2.054; H 2.168 -2.324 2.290; H 3.092 -0.957 -0.280; H 0.574 -2.624 0.246; H 1.269 -2.081 -1.362; C -1.157 1.415 0.161; O -1.894 2.279 0.250; C -0.579 -0.404 -1.712; O -0.948 -0.632 -2.766; N 0.710 0.386 1.889; H 1.838 -0.554 2.054; H 1.122 1.312 1.966; H -0.007 0.358 2.609"}}, "rates": {"method": "Transition-state theory for this one path, with no tunnelling or recrossing, for a free precursor molecule in 100 Pa of the co-reactant. It's capped where the step or its reverse would outrun the collisions of hard spheres 5 Å across. Where the two bind by over about 90 kJ/mol, most of the precursor can be held as their complex, and reacts more slowly than this. It's the forward rate alone, in the high-pressure limit, so a small molecule at a reactor's pressure can be far slower, and a surface far faster. The rates aren't checked against measurements, and an error of 10 kJ/mol changes one 8-fold at 300 °C. The methods share their entropies, whose error can be tenfold too, and isn't in the spread.", "200 °C": {"log10_of_the_rate_per_s": {"ωB97M-V": -7.4, "PBE0-D3(BJ)": -5.0, "r²SCAN-D4": -3.7, "ωB97M(2)": -7.2, "CCSD(T)": -7.0}, "spread_across_methods_in_powers_of_ten": 3.7, "in_ωB97M-V": {"set_by": "the saddle", "ΔH_kJ_per_mol": 87, "log10_of_the_prefactor_of_exp(−ΔH/RT)_per_s": 2.2}}, "300 °C": {"log10_of_the_rate_per_s": {"ωB97M-V": -5.7, "PBE0-D3(BJ)": -3.7, "r²SCAN-D4": -2.6, "ωB97M(2)": -5.5, "CCSD(T)": -5.3}, "spread_across_methods_in_powers_of_ten": 3.0, "in_ωB97M-V": {"set_by": "the saddle", "ΔH_kJ_per_mol": 87, "log10_of_the_prefactor_of_exp(−ΔH/RT)_per_s": 2.3}}, "400 °C": {"log10_of_the_rate_per_s": {"ωB97M-V": -4.4, "PBE0-D3(BJ)": -2.8, "r²SCAN-D4": -1.9, "ωB97M(2)": -4.3, "CCSD(T)": -4.1}, "spread_across_methods_in_powers_of_ten": 2.6, "in_ωB97M-V": {"set_by": "the saddle", "ΔH_kJ_per_mol": 88, "log10_of_the_prefactor_of_exp(−ΔH/RT)_per_s": 2.4}}}, "species": [{"species": "Rh(allyl)(CO)2", "name": "(allyl)dicarbonylrhodium", "formula": "C5H5O2Rh", "spin": "singlet", "spins_tried": ["singlet", "triplet"], "starts_relaxed": {"by the learned potential": 30, "by DFT, until clearly higher": 5}, "in_PBE0-D3(BJ)": {"bonds_to_the_centre": [{"ligand": "allyl", "count": 1, "binds": "by 3 of its 3 possible donor atoms", "distances_Å": {"Rh–C": [2.173, 2.178, 2.178]}, "sum_of_those_bonds'_orders": 1.0, "ligand's_intrinsic_charge_e": -0.26}, {"ligand": "CO", "count": 2, "distances_Å": {"Rh–C": 1.874}, "bond_order": 0.93, "relaxed_force_constant_N_per_m": 288, "ligand's_intrinsic_charge_e": -0.06}], "angles_degrees": {"C–Rh–C": [97], "C–Rh–allyl": [131, 132]}, "centre's_charge_e": {"intrinsic": 0.37, "Bader": 0.41}, "dipole_moment_D": 2.3, "highest_filled_level_eV": -6.64, "orbital_gap_eV": 4.95, "zero_point_energy_kJ_per_mol": 229.6, "entropy_at_298_K_J_per_mol_K": 391, "strongest_harmonic_infrared_bands_[cm⁻¹,km/mol]": [[498, 81], [572, 65], [939, 15], [2104, 1045], [2159, 726]], "atoms_Å": "Rh 0.000 0.000 0.000; C 1.249 -0.836 1.576; C 2.029 -0.650 0.425; C 1.629 -1.205 -0.800; H 1.489 -0.287 2.477; H 0.716 -1.772 1.724; H 2.775 0.138 0.422; H 1.122 -2.166 -0.819; H 2.158 -0.937 -1.704; C -1.234 0.884 1.099; O -1.976 1.426 1.771; C -0.794 0.462 -1.633; O -1.268 0.746 -2.629"}}, {"species": "NH3", "name": "ammonia", "formula": "H3N", "smiles": "N", "spin": "singlet"}, {"species": "Rh(NH2)(CO)2", "name": "amidodicarbonylrhodium", "formula": "C2H2NO2Rh", "spin": "singlet", "spins_tried": ["singlet", "triplet"], "starts_relaxed": {"by the learned potential": 30, "by DFT, until clearly higher": 10}, "in_PBE0-D3(BJ)": {"bonds_to_the_centre": [{"ligand": "NH2", "count": 1, "distances_Å": {"Rh–N": 1.913}, "bond_order": 0.77, "relaxed_force_constant_N_per_m": 336, "ligand's_intrinsic_charge_e": -0.37}, {"ligand": "CO", "count": 1, "distances_Å": {"Rh–C": 1.864}, "bond_order": 0.95, "relaxed_force_constant_N_per_m": 261, "ligand's_intrinsic_charge_e": -0.06}, {"ligand": "CO", "count": 1, "distances_Å": {"Rh–C": 1.802}, "bond_order": 1.15, "relaxed_force_constant_N_per_m": 377, "ligand's_intrinsic_charge_e": 0.0}], "angles_degrees": {"C–Rh–C": [87], "C–Rh–N": [117, 156]}, "centre's_charge_e": {"intrinsic": 0.44, "Bader": 0.58}, "dipole_moment_D": 1.39, "highest_filled_level_eV": -6.97, "orbital_gap_eV": 4.74, "zero_point_energy_kJ_per_mol": 111.6, "entropy_at_298_K_J_per_mol_K": 357, "strongest_harmonic_infrared_bands_[cm⁻¹,km/mol]": [[539, 30], [637, 65], [693, 53], [2097, 1029], [2166, 556]], "atoms_Å": "Rh 0.000 0.000 0.000; N 0.375 -0.938 -1.624; H 0.555 -1.933 -1.669; H 0.795 -0.507 -2.438; C -1.063 0.860 1.266; O -1.723 1.383 2.032; C 1.394 0.352 1.086; O 2.290 0.566 1.759"}}, {"species": "propene", "name": "propene", "formula": "C3H6", "smiles": "C=CC", "spin": "singlet"}], "run_times": ["search over shapes, conformers and spins, with the learned potential OrbMol-v2, 4 runs (4 to 13 atoms): 11 to 64 s each on 4 vCPUs (AMD EPYC, Intel Xeon).", "PBE0-D3(BJ) relaxations and vibrations, in the DFT code (13 atoms): 369 s on 8 vCPUs (AMD EPYC).", "single points in four functionals, with PBE0's charges and bond orders, in the DFT code, 2 runs (13 to 17 atoms): 99 to 157 s each on 8 vCPUs (AMD EPYC).", "PBE0-D3(BJ) relaxations and vibrations, in the DFT code, 3 runs (4 to 9 atoms): 7 to 1,640 s each on 4 vCPUs (AMD EPYC).", "single points in four functionals, with PBE0's charges and bond orders, in the DFT code, 3 runs (4 to 9 atoms): 15 to 110 s each on 4 vCPUs (AMD EPYC).", "PBE0 single points without and with spin–orbit coupling, in the DFT code, 4 runs (4 to 13 atoms): 3 to 10 s each on 4 vCPUs (AMD EPYC).", "CCSD(T) in a triple-zeta basis, and MP2 in a quadruple-zeta one, in the DFT code, 3 runs (8 to 17 atoms): 34 to 532 s each on 16 vCPUs (AMD EPYC).", "CCSD(T) in a triple-zeta basis, and MP2 in a quadruple-zeta one, in the DFT code (4 atoms): 3 s on 4 vCPUs (AMD EPYC).", "CCSD(T) in a triple-zeta basis, and MP2 in a quadruple-zeta one, in the DFT code (9 atoms): 7 s on 8 vCPUs (AMD EPYC).", "search for the saddle point, with the learned potential OrbMol-v2 (17 atoms): 166 s on 4 vCPUs (AMD EPYC).", "PBE0-D3(BJ) saddle search and vibrations, in the DFT code (17 atoms): 570 s on 8 vCPUs (AMD EPYC).", "PBE0 single points without and with spin–orbit coupling, in the DFT code (17 atoms): 15 s on 8 vCPUs (AMD EPYC)."]}